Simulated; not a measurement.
{"formula": "Pd3Pt4Ag2", "space_group": "P3m1", "property": "plasma frequency and Fermi velocity", "method": {"name": "r²SCAN", "program": "The DFT code and BoltzTraP2 26.3.1", "known_error": "In our tests on 28 metals, its plasma frequencies missed the measured ones by 13% in the median and were mostly too high, most of all in the magnets Fe and FeSn, at 1.7 and 2.6 times the measured."}, "notes": ["BoltzTraP2 interpolated the bands from 3536 irreducible k-points. The sums over the Fermi surface are at 300 K, without spin–orbit coupling. The plasma frequency is Drude's, unscreened. All electrons are taken to have one mean free path λ, which isn't calculated. Correlations that make electrons heavier are left out.", "These are the figures of the magnetic order that is given, and can change much with that order."], "values": {"plasma_frequency_eV": 6.23, "rms_fermi_velocity_1e5_m_per_s": 4.98, "resistivity_times_mean_free_path_1e-16_ohm_m2": 7.16, "lowest_plasma_frequency_eV": 3.98, "highest_plasma_frequency_eV": 7.09, "resistivity_times_mean_free_path_along_best_axis_1e-16_ohm_m2": 5.36, "resistivity_times_mean_free_path_along_worst_axis_1e-16_ohm_m2": 21.9, "spin_polarisation_of_current_percent": 1}, "structure": {"cell": {"a": 2.749, "c": 21.591}, "sites": [["Pd", "1a", 0, 0, 0], ["Pd", "1a", 0, 0, 0.3436], ["Pd", "1b", "1/3", "2/3", 0.6692], ["Pt", "1a", 0, 0, 0.5613], ["Pt", "1a", 0, 0, 0.7781], ["Pt", "1b", "1/3", "2/3", 0.2351], ["Pt", "1b", "1/3", "2/3", 0.4515], ["Ag", "1b", "1/3", "2/3", 0.1095], ["Ag", "1b", "1/3", "2/3", 0.8902]], "relaxed_in": "r²SCAN", "starting_structure": "a calculated one from the Alexandria database"}, "ground_state": {"method": "r²SCAN", "program": "dft", "energy_above_hull_meV_per_atom": 74, "magnetic_order": "ferrimagnetic", "kind_of_order_is_decided_in_this_method": false}, "notes_on_the_results": {"notes": ["The plasma frequency is 7.09 eV in the ab plane and 3.98 along c, with a root mean square of 6.23.", "The resistivity times λ is 5.36 × 10⁻¹⁶ Ω m² in the ab plane and 21.9 along c, with a harmonic mean of 7.16.", "The mean plasma frequency is 4.43 eV for the spin of the positive moments and 4.38 eV for the spin of the negative moments, which add in squares. In these sums the two spins have 0.47 and 0.47 states per eV and atom, with root-mean-square velocities of 5.01 and 4.96 × 10⁵ m/s. With one relaxation time, the current's spin polarisation is 1%, in favour of the spin of the positive moments.", "The remaining notes are on the crystal's structure and ground state.", "The magnetic order is undecided, since the lowest states are too close to rank with confidence. Its opposed Pd moments are equal, as in an antiferromagnet, and it counts as ferrimagnetic only because no symmetry relates their sites. DFT often gives a metal weak moments that the real one lacks, so this one's may not be real."]}, "run_times": {"this_property": ["r²SCAN single point with band energies, 21 runs (9 atoms, 882 k-points, spin-polarised): from 50 s (bands at 90 k-points) to 2.0 min (bands at 300 k-points) on 16 vCPUs, summing to 30 min.", "BoltzTraP2, band interpolation and Boltzmann transport, 4 runs (9 atoms, 38 bands): from 33 s (415 irreducible k-points) to 42 s (1,200 irreducible k-points) on 4 vCPUs (AMD EPYC), summing to 2.5 min.", "BoltzTraP2, band interpolation and Boltzmann transport (9 atoms, 38 bands, 3,536 irreducible k-points): 81 s on 32 vCPUs (AMD EPYC).", "Together these used 9.0 vCPU-hours."]}}